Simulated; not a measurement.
{"formula": "Sc2Co5InB2", "space_group": "P4/mbm", "property": "electric field gradients and quadrupole couplings", "method": {"name": "r²SCAN", "program": "dft", "known_error": "In our tests on 74 crystals, none a known magnet or with a U, 83 quadrupole couplings lay typically 10% from the measured ones, but small ones can be far off, and in four salts with nearly degenerate d orbitals Fe's Mössbauer splittings were mostly 1.6 to 3 times too large."}, "notes": ["The gradients are for atoms at rest. Vzz is the tensor's principal value of largest size. A coupling is the size of eQVzz/h, for the isotope's tabulated quadrupole moment Q (Stone, IAEA, INDC(NDS)-0833, 2021). A site's number counts its element's sites in the structure's order.", "Spin–orbit coupling is left out, which can move the gradients at and beside In. In our tests it moved some heavy elements' by next to nothing, and Bi's in Bi₂Se₃ by over half.", "At Sc, Co1, Co2 and B, a coarser mesh of k-points may change the gradient by up to a quarter, or by 0.04 × 10²¹ V/m² where it is small.", "The remaining notes are on the crystal's structure and ground state.", "r²SCAN puts the magnetic metals Cr, Fe and Co too low in energy beside many of their compounds, so one that has been made can seem unstable, most of all where that element is among its competing phases.", "r²SCAN can give a metal moments that are too large, or that the real one lacks, and can choose the wrong order."], "caution": "Some of these results are doubtful; see the notes after them.", "values": {"sites": {"Sc": {"Vzz_1e21_V_per_m2": -2.07, "asymmetry": 0.85, "isotope": "45Sc", "quadrupole_coupling_size_MHz": 11.0, "highest_NQR_line_MHz": 2.17}, "Co1": {"Vzz_1e21_V_per_m2": 4.79, "asymmetry": 0.13, "isotope": "59Co", "quadrupole_coupling_size_MHz": 48.6, "highest_NQR_line_MHz": 10.4}, "Co2": {"Vzz_1e21_V_per_m2": 1.32, "asymmetry": 0.92, "isotope": "59Co", "quadrupole_coupling_size_MHz": 13.4, "highest_NQR_line_MHz": 2.62}, "In": {"Vzz_1e21_V_per_m2": 7.37, "asymmetry": 0.01, "Vzz_axis": "along c", "isotope": "115In", "quadrupole_coupling_size_MHz": 138, "highest_NQR_line_MHz": 22.9}, "B": {"Vzz_1e21_V_per_m2": 0.32, "asymmetry": 0.61, "isotope": "11B", "quadrupole_coupling_size_MHz": 0.313, "highest_NQR_line_MHz": 0.166}}}, "structure": {"cell": {"a": 8.898, "c": 2.984}, "sites": [["Sc", "4g", 0.1765, 0.6765, 0], ["Co", "2c", 0, 0.5, 0.5], ["Co", "8j", 0.0698, 0.2321, 0.5], ["In", "2a", 0, 0, 0], ["B", "4g", 0.3817, 0.8817, 0]], "relaxed_in": "r²SCAN", "starting_structure": "a calculated one from the Alexandria database"}, "ground_state": {"method": "r²SCAN", "program": "dft", "energy_above_hull_meV_per_atom": 10, "magnetic_order": "ferrimagnetic", "kind_of_order_is_decided_in_this_method": false}, "notes_on_the_results": {"notes": ["By Löwdin's projections, In's p orbital along the axis of Vzz holds 0.78 electrons, and the two across it 0.97 each on average. These counts move charge from anions to cations, so they compare only between sites with like neighbours, and to about 0.03 electron. In our tests an imbalance of under 0.2 electron followed the gradient poorly.", "The gradients are those of the magnetic state, whose order, uneven filling of the orbitals or slight distortion can give a site a gradient or an asymmetry that the structure's symmetry forbids. Where it makes a site's atoms differ, the largest is given. Vzz runs from −2.07 to −1.99 at Sc and from +1.14 to +1.32 at Co2. An NQR line leaves out the hyperfine field of that order, which would split it.", "Where the asymmetry is near 1, Vzz's sign and axis say little."]}, "run_times": {"this_property": ["r²SCAN single point with electric field gradients, 2 runs (20 atoms, spin-polarised): 1.8 min (352 k-points) and 3.5 min (750 k-points) on 16 vCPUs (AMD EPYC).", "r²SCAN single point (20 atoms, 352 k-points, spin-polarised): 2.5 min on 16 vCPUs (AMD EPYC).", "Together these used 2.1 vCPU-hours."]}}